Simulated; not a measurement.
{"formula": "Ba3GaS4Br", "space_group": "Pnma", "property": "effective masses", "method": {"name": "r²SCAN+rVV10 without spin–orbit coupling or phonons, as the bare bands' conductivity masses, averaged over each edge's carriers at 300 K", "program": "The DFT code and BoltzTraP2 26.3.1", "known_error": "In our tests against HSE06 with spin–orbit coupling, r²SCAN's mean masses were 8% off for the electrons of 12 semiconductors and 13% off for the holes of nine, which were mostly too light."}, "notes": ["A carrier's mass is the harmonic mean over directions.", "The distance to the next band is the least at one k-point, among the states within 0.1 eV of the edge.", "The remaining notes are on the crystal's structure and ground state.", "The gap in r²SCAN+rVV10 is typically 20 to 30% too narrow, by our tests."], "values": {"electron_mass_mₑ": 0.66, "electron_masses_by_direction_mₑ": {"along c": 0.63, "along b": 0.66, "along a": 0.7}, "electron_density_of_states_mass_mₑ": 0.62, "effective_density_of_conduction_states_at_300_K_per_cm3": 1.2e+19, "conduction_bottom_at": "Γ", "distance_to_the_next_conduction_band_eV": 0.14, "hole_mass_mₑ": 1.8, "hole_masses_by_direction_mₑ": {"along c": 1.3, "along b": 1.7, "along a": 3.2}, "hole_density_of_states_mass_mₑ": 1.9, "effective_density_of_valence_states_at_300_K_per_cm3": 6.8e+19, "valence_top_at": "Γ", "distance_to_the_next_valence_band_eV": 0.0}, "structure": {"cell": {"a": 12.38, "b": 9.638, "c": 8.455}, "sites": [["Ba", "4c", 0.0244, 0.25, 0.0845], ["Ba", "8d", 0.164, 0.0198, 0.5864], ["Ga", "4c", 0.3936, 0.25, 0.8093], ["S", "4c", 0.2136, 0.25, 0.8593], ["S", "4c", 0.4925, 0.25, 0.0355], ["S", "8d", 0.0724, 0.549, 0.1869], ["Br", "4c", 0.267, 0.25, 0.3293]], "relaxed_in": "r²SCAN+rVV10", "starting_structure": "a measured one from the Crystallography Open Database"}, "ground_state": {"method": "r²SCAN+rVV10", "program": "dft", "energy_above_hull_meV_per_atom": 0, "magnetic_order": "none"}, "run_times": {"this_property": ["r²SCAN+rVV10 single point with band energies, 6 runs (36 atoms, 12 k-points): from 15 s (bands at 9 k-points) to 2.1 min (bands at 320 k-points) on 16 vCPUs (AMD EPYC), summing to 7.4 min.", "BoltzTraP2, band interpolation and Boltzmann transport (36 atoms, 15 bands, 373 irreducible k-points): 6 s on 4 vCPUs (AMD EPYC).", "Together these used 2.0 vCPU-hours."]}}